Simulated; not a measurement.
{"formula": "CuGa2Se3I", "space_group": "Cm", "property": "effective masses", "method": {"name": "r²SCAN+rVV10 without spin–orbit coupling or phonons, as the bare bands' conductivity masses, averaged over each edge's carriers at 300 K", "program": "The DFT code and BoltzTraP2 26.3.1"}, "notes": ["A carrier's mass is the harmonic mean over directions.", "The distance to the next band is the least at one k-point, among the states within 0.1 eV of the edge.", "Spin–orbit coupling on its heavy atoms can change the masses markedly.", "Coordinates of k are in the reciprocal axes of the conventional cell.", "The remaining notes are on the crystal's structure and ground state.", "r²SCAN binds monovalent Cu in halides too weakly against divalent Cu and the metal, by 0.3 to 0.5 eV for each Cu atom in our tests against measurement. So it makes the real CuCl, CuBr and CuI unstable, and halides with less Cu too stable.", "r²SCAN+rVV10 puts Cu's and Ag's filled d levels too high, so such a compound's gap is typically 0.6 to 1.1 eV too narrow, and can close."], "caution": "Some of these results are doubtful; see the notes after them.", "structure": {"cell": {"a": 13.103, "b": 3.887, "c": 6.947, "beta": 99.4}, "sites": [["Cu", "2a", 0, 0, 0], ["Ga", "2a", 0.2619, 0, 0.7282], ["Ga", "2a", 0.5083, 0, 0.4934], ["Se", "2a", 0.4476, 0, 0.8071], ["Se", "2a", 0.6989, 0, 0.5292], ["Se", "2a", 0.9429, 0, 0.3079], ["I", "2a", 0.202, 0, 0.0595]], "relaxed_in": "r²SCAN+rVV10", "starting_structure": "a calculated one, made by putting other elements into a structure from the Materials Project or the Crystallography Open Database and relaxing it with the learned potential PET-OMat"}, "values": {"electron_mass_mₑ": 0.21, "electron_masses_by_direction_mₑ": {"along b": 0.16, "at 3° from c": 0.22, "at 3° from the normal to the bc plane": 0.29}, "electron_density_of_states_mass_mₑ": 0.21, "effective_density_of_conduction_states_at_300_K_per_cm3": 2.3e+18, "conduction_bottom_at": "Γ", "distance_to_the_next_conduction_band_eV": 0.32, "hole_mass_mₑ": 0.82, "hole_masses_by_direction_mₑ": {"along b": 0.33, "at 3° from c": 1.8, "at 3° from the normal to the bc plane": 15}, "hole_density_of_states_mass_mₑ": 2.5, "effective_density_of_valence_states_at_300_K_per_cm3": 9.9e+19, "valence_top_at": "zone-boundary point k = (1, 0, 0)", "distance_to_the_next_valence_band_eV": 0.26}, "ground_state": {"method": "r²SCAN+rVV10", "program": "dft", "energy_above_hull_meV_per_atom": 21, "magnetic_order": "none"}, "notes_on_the_results": {"notes": ["HSE06 puts the valence top at Γ, so the holes' masses may differ from these.", "With spin–orbit coupling the valence top is at Γ, so the holes' masses may differ from these.", "The gap of these bands, 0.84 eV, is well under HSE06's with spin–orbit coupling, 1.57, so a light band's mass is probably too light."], "on_the_method": {"known_error": "These bands' gap is far from HSE06's, which our tests don't cover, and a light band's mass can then be off by a factor of two or more."}}, "run_times": {"this_property": ["r²SCAN+rVV10 single point with band energies, 5 runs (7 atoms, 128 k-points): from 11 s (bands at 91 k-points) to 21 s (bands at 320 k-points) on 16 vCPUs (Intel Xeon), summing to 78 s.", "r²SCAN+rVV10 single point with band energies (7 atoms, 128 k-points, bands at 1 k-point): 17 s on 4 vCPUs (Intel Xeon).", "BoltzTraP2, band interpolation and Boltzmann transport (7 atoms, 4 bands, 525 irreducible k-points): 6 s on 4 vCPUs (Intel Xeon).", "Together these used 22 vCPU-minutes."]}}